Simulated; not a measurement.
{"formula": "AmCl3", "space_group": "P6_3/m", "property": "magnetic ordering temperature, exchange couplings and magnons", "method": {"name": "r²SCAN fit to collinear orders' energies, with a classical Monte Carlo", "program": "The DFT code and UppASD 6.0.2", "known_error": "Our tests had too few crystals with such spins to give its error."}, "notes": ["The couplings are from the energies of collinear orders, with the relaxed crystal held. 15 runs were made, in cells of up to 32 atoms. The k-meshes have 30 to 112 points. The order's distortion, which is averaged out of the structure, is left out of these runs too. It lowers the calculated order, so the model can understate that order's stability and its ordering temperature.", "The Curie–Weiss temperature is much rougher than an ordering temperature, and can have the wrong sign where couplings compete.", "With the same couplings, quantum spins S would have mean-field and Curie–Weiss temperatures (S + 1)/S times as large as these classical ones.", "The remaining notes are on the crystal's structure and ground state.", "Nearly all the compounds of Am from which the hull is built are copies of like elements' compounds, so a missing competing phase is likelier than usual.", "A partly filled 5f shell has several states in r²SCAN, and a calculation can end in one that is up to 0.1 eV per atom above the lowest, with another gap and another ranking of the magnetic orders. In our tests against measurement, r²SCAN bound trivalent americium too weakly, by about 0.8 eV for each Am atom, and tetravalent by 0.4. So it can make americium divalent where it really isn't.", "The ground state's moments on americium are the spins alone, without the orbital moments that spin–orbit coupling brings. In trivalent americium, the usual kind, the orbital moment cancels the spin, so americium may really have no moment.", "r²SCAN puts the filled 5f levels of americium too high and the empty ones too low, so the real gap may be much wider than r²SCAN's, as it was by 1.5 to 2 eV in our tests of three dioxides.", "The ground state's two gaps alone don't show whether spin–orbit coupling has inverted the bands.", "With spin–orbit coupling a gap in r²SCAN is usually too narrow, unless the bands are inverted, so it needn't be nearer the real one than the gap without.", "r²SCAN can choose the wrong magnetic order, or give one to a crystal that really has none."], "caution": "Some of these results are doubtful; see the notes after them.", "structure": {"cell": {"a": 7.425, "c": 4.243}, "sites": [["Am", "2c", "1/3", "2/3", 0.25], ["Cl", "6h", 0.3894, 0.0855, 0.25]], "relaxed_in": "r²SCAN", "starting_structure": "a measured one from the Crystallography Open Database"}, "values": {"curie_temperature_K": null}, "ground_state": {"method": "r²SCAN", "program": "dft", "energy_above_hull_meV_per_atom": 0, "magnetic_order": "ferromagnetic"}, "notes_on_the_results": {"notes": ["The fit is too poor for any of the figures below to be given as a value. Such a misfit comes from couplings of more than two spins, from orbitals that are filled differently in different orders, or from longer couplings than could be fitted.", "They are fitted to E = −Σ J e·e over pairs of unit vectors, so a positive J favours parallel spins. There are 6 couplings, out to 8.6 Å, which take in those of longer bonds. Of the couplings, 5 are too small to tell from none, and taken as none. The fit misses the energies by 14 meV per spin, where those energies span 51 meV per spin. The spins are Am 6.0 μB, by the orders' net moments. Spin–orbit coupling is left out, and the functional describes the f moments of Am badly, so what follows may be far from the truth.", "The chief couplings in meV, each with the first atom's number of such neighbours: Am–Am +2.20 (6 at 4.78 Å).", "All of one atom's couplings add up to: Am +13.2 meV.", "In the model this order is stable against every small turn, so no spiral, canting or other order lies lower.", "In a classical Monte Carlo (UppASD) it orders at 37 K, against 51 K in mean field. The Curie–Weiss temperature is +51 K.", "Magnons, by UppASD's linear spin-wave theory without anisotropy: their band is 8.8 meV wide, and the stiffness D of ħω = Dq² is 16 meV Å², the geometric mean of three principal values that run from 9.9 to 20. That is an exchange stiffness A of 0.38 pJ/m.", "The remaining notes are on the crystal's structure and ground state.", "A distortion to a lower symmetry strains the crystal by up to 0.7% and shifts atoms by up to 0.04 Å, which is averaged out in the structure that is given."]}, "run_times": {"this_property": ["r²SCAN single point, 3 runs (spin-polarised): from 27 s (8 atoms, 112 k-points) to 73 s (16 atoms, 4×4×4 k-mesh) on 4 vCPUs (AMD EPYC), summing to 2.1 min.", "r²SCAN single point, 12 runs (spin-polarised): from 21 s (16 atoms, 48 k-points) to 8.6 min (32 atoms, 32 k-points) on 16 vCPUs (AMD EPYC), summing to 24 min.", "UppASD, classical Heisenberg Monte Carlo temperature scan with the model's ground state and spin waves (2 spins and 6 couplings per cell, supercells of some thousands of spins): 28 s on 16 vCPUs (AMD EPYC).", "Together these used 6.8 vCPU-hours."]}}